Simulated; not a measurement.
{"formula": "Tl4Ce3PuSe8", "space_group": "R-3m", "property": "magnetic ordering temperature, exchange couplings and magnons", "method": {"name": "r²SCAN linear response, with a classical Monte Carlo", "program": "The DFT code and UppASD 6.0.2", "known_error": "Our tests had too few crystals with such spins to give its error."}, "notes": ["These values belong to the calculated collinear order, which may well not be the real one, and another order would have others.", "Because of the f moments of Ce and Pu, none of the figures below is given as a value.", "The spins are turned slightly, with all the electrons free to relax, and the energy is mapped on E = −Σ J e·e over pairs of unit vectors, so a positive J favours parallel spins.", "The response is on a k-mesh of 64 points, with 172 empty bands and a smearing of 0.05 eV.", "The Curie–Weiss temperature is much rougher than an ordering temperature, and can have the wrong sign where couplings compete.", "The remaining notes are on the crystal's structure and ground state.", "r²SCAN leaves the 4f electron of trivalent Ce at the Fermi level, which can make an insulator a metal. A partly filled 4f shell has several states in r²SCAN, and a calculation can end in one that is up to 0.1 eV per atom above the lowest.", "A partly filled 5f shell has several states in r²SCAN, and a calculation can end in one that is up to 0.1 eV per atom above the lowest, with another gap and another ranking of the magnetic orders.", "r²SCAN puts the filled 5f levels of plutonium too high and the empty ones too low, so the real gap may be much wider than r²SCAN's.", "The ground state's two gaps alone don't show whether spin–orbit coupling has inverted the bands.", "r²SCAN+rVV10 can choose the wrong magnetic order, or give one to a crystal that really has none."], "caution": "Some of these results are doubtful; see the notes after them.", "values": {"curie_temperature_K": null}, "structure": {"cell": {"a": 8.64, "c": 22.804}, "sites": [["Tl", "3a", 0, 0, 0], ["Tl", "9e", 0.5, 0, 0], ["Ce", "9d", 0.5, 0, 0.5], ["Pu", "3b", 0, 0, 0.5], ["Se", "6c", 0, 0, 0.2379], ["Se", "18h", 0.1649, 0.8351, 0.5703]], "relaxed_in": "r²SCAN+rVV10", "starting_structure": "a calculated one from the Alexandria database"}, "ground_state": {"method": "r²SCAN+rVV10", "program": "dft", "energy_above_hull_meV_per_atom": 7, "magnetic_order": "ferromagnetic", "kind_of_order_is_decided_in_this_method": false}, "notes_on_the_results": {"notes": ["In this calculation it is an insulator, with a gap of 0.21 eV. That is judged on a k-mesh, between whose points so narrow a gap may close. Its spins are Ce 1.00 and Pu 4.99 μB, with what they induce around them. Spin–orbit coupling is left out, and the functional describes the f moments of Ce and Pu badly, so what follows may be far from the truth.", "The chief couplings in meV, each with the first atom's number of such neighbours: Ce–Ce −0.20 (4 at 4.32 Å), +0.07 (4 at 7.48 Å); Ce–Pu +1.84 (2 at 4.32 Å); Pu–Pu −0.05 (6 at 9.09 Å).", "All of one atom's couplings add up to: Ce +3.11, Pu +11.1 meV. The model fades them out between 7 and 14 Å, and each sum is of the faded ones, though the chief couplings are given whole.", "Cooled in UppASD, the model ends in another collinear order, 0.08 meV per spin below this order. That gain is 3.1% of the cooled state's energy. In that state the Ce–Pu pairs at 8.00 Å that are parallel in this order have a mean cosine of −1.00, and the Pu–Pu pairs at 9.09 Å that are parallel in this order have a mean cosine of −1.00.", "In a classical Monte Carlo (UppASD) the cooled state orders at 12 K, against 25 K in mean field. That state isn't the collinear order that was calculated. The Curie–Weiss temperature is +15 K for these classical spins.", "In our tests this response put near neighbours' couplings up to about 4 meV too far in favour of the order that it started from. With couplings as weak as these, that can decide whether the order is stable, and raise its temperature and its magnons' energies and speeds.", "With the same couplings, quantum spins that all had one S would have mean-field and Curie–Weiss temperatures (S + 1)/S times as large as these classical ones. But the model's moments differ in size, and if the real spins do too, no such factor holds.", "The remaining notes are on the crystal's structure and ground state.", "The ground state's moments on plutonium are the spins alone, without the orbital moments that spin–orbit coupling brings. The real moments on plutonium, and their order, may be quite different, or they may vanish.", "The magnetic order is undecided, since the lowest states are too close to rank with confidence.", "The magnetic order is in doubt, since the runs that ranked the orders may have filled the orbitals differently."]}, "run_times": {"this_property": ["r²SCAN single point (16 atoms, 50 k-points, spin-polarised, light settings): 3.4 min on 4 vCPUs (Intel Xeon).", "r²SCAN single point with exchange couplings (16 atoms, 4×4×4 k-mesh, spin-polarised): 7.0 min on 32 vCPUs (Intel Xeon).", "UppASD, classical Heisenberg Monte Carlo temperature scan with the model's ground state (4 spins and 180 couplings per cell, supercells of some thousands of spins): 53 s on 16 vCPUs (AMD EPYC).", "Together these used 4.2 vCPU-hours."]}}